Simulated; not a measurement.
{"formula": "Hg7InS6Cl5", "space_group": "P-1", "property": "relaxed structure and ground state", "method": {"name": "BEEF-vdW", "program": "VASP 6.6.1", "in_general": "The crystal is relaxed with density functional theory in VASP, a plane-wave PAW code, using BEEF-vdW, a nonlocal van der Waals functional that was trained on molecules, solids and surfaces, with spin. DFT starts from a learned potential's guess (PET-MAD or PET-OMat) where that lies near the starting structure, and from the starting structure too where the guess goes far. A few collinear magnetic orders are tried wherever a moment survives, and the relaxation keeps the starting symmetry unless such an order lowers it. All this is at 0 K, for perfectly ordered crystals, without zero-point energy, spin–orbit coupling or a Hubbard U. VASP gives the energies, forces and stresses, and our own optimiser moves the atoms and the cell, with the stress corrected for the finite cutoff."}, "values": {"volume_Å3_per_atom": 28.84, "density_g_per_cm3": 5.72, "formation_energy_eV_per_atom": -0.426, "band_gap_eV": 1.45, "least_direct_gap_eV": 1.45, "magnetic_order": "none"}, "structure": {"cell": {"a": 7.758, "b": 11.109, "c": 14.351, "alpha": 110.56, "beta": 107.15, "gamma": 91.22}, "sites": [["Hg", "1a", 0, 0, 0], ["Hg", "1h", 0.5, 0.5, 0.5], ["Hg", "2i", 0.0336, 0.3921, 0.666], ["Hg", "2i", 0.2303, 0.3832, 0.9449], ["Hg", "2i", 0.2625, 0.1072, 0.5691], ["Hg", "2i", 0.3191, 0.7197, 0.9442], ["Hg", "2i", 0.382, 0.9628, 0.2256], ["Hg", "2i", 0.3763, 0.4546, 0.2287], ["In", "2i", 0.1089, 0.8561, 0.6785], ["S", "2i", 0.059, 0.5084, 0.8523], ["S", "2i", 0.1316, 0.2757, 0.5158], ["S", "2i", 0.1383, 0.8405, 0.0639], ["S", "2i", 0.36, 0.6122, 0.389], ["S", "2i", 0.3654, 0.2777, 0.067], ["S", "2i", 0.3803, 0.9262, 0.6092], ["Cl", "2i", 0.0293, 0.9341, 0.3242], ["Cl", "2i", 0.1412, 0.2062, 0.256], ["Cl", "2i", 0.2389, 0.6419, 0.6591], ["Cl", "2i", 0.3185, 0.9615, 0.8665], ["Cl", "2i", 0.5077, 0.3332, 0.8428]], "relaxed_in": "BEEF-vdW", "starting_structure": "a measured one from the Crystallography Open Database", "before_relaxation": {"space_group": "P-1", "cell": {"a": 7.374, "b": 10.452, "c": 13.752, "alpha": 109.41, "beta": 105.26, "gamma": 93.75}, "sites": [["Hg", "1a", 0, 0, 0], ["Hg", "1h", 0.5, 0.5, 0.5], ["Hg", "2i", 0.0148, 0.3855, 0.6596], ["Hg", "2i", 0.2109, 0.3607, 0.9411], ["Hg", "2i", 0.2867, 0.1203, 0.5649], ["Hg", "2i", 0.3077, 0.7033, 0.9374], ["Hg", "2i", 0.3717, 0.9579, 0.2282], ["Hg", "2i", 0.3756, 0.4559, 0.2281], ["In", "2i", 0.1152, 0.8596, 0.675], ["S", "2i", 0.0421, 0.4943, 0.851], ["S", "2i", 0.1317, 0.2855, 0.5098], ["S", "2i", 0.1322, 0.8337, 0.0635], ["S", "2i", 0.3645, 0.6214, 0.3912], ["S", "2i", 0.3704, 0.2683, 0.071], ["S", "2i", 0.3945, 0.9292, 0.6024], ["Cl", "2i", 0.0248, 0.9227, 0.3256], ["Cl", "2i", 0.1414, 0.2077, 0.2518], ["Cl", "2i", 0.2512, 0.6418, 0.6649], ["Cl", "2i", 0.3202, 0.9719, 0.8652], ["Cl", "2i", 0.4873, 0.3219, 0.8307]]}}, "measured": ["Measured at an unlisted temperature: a = 7.374 Å, b = 10.452 Å, c = 13.752 Å, α = 109.41°, β = 105.26° and γ = 93.75° (Liu et al., Inorganic Chemistry, 2012; COD 4328966). The relaxed volume is 15.2% larger. In the measured cell, the relaxed fractional coordinates put every atom within 0.25 Å of its measured place."], "notes_on_the_results": {"notes": ["Relaxed Hg₇InS₆Cl₅: space group P-1, 38 atoms in the primitive cell, 28.84 Å³ per atom, 5.72 g/cm³", "Neighbours: Hg1 and Hg2 have 2 S at 2.39 to 2.40 Å (180° apart). Hg3 has 3 S (1 at 2.44, 1 at 2.47 and 1 at 2.91 Å, the nearest two 158° apart) and 1 Cl at 3.22 Å [HgS₃Cl, with angles of 83 to 158°; 1 more Cl at 3.70 Å]. Hg4 and Hg8 have 2 S at 2.39 to 2.44 Å (167 to 173° apart) and 1 Cl at 2.90 to 3.09 Å [HgS₂Cl, flat, with angles of 92 to 173°; more Cl from 3.34 Å]. Hg5 has 2 S at 2.40 and 2.41 Å (176° apart) and 2 Cl at 3.19 and 3.27 Å [HgS₂Cl₂, with angles of 81 to 176°; 1 more Cl at 3.72 Å]. Hg6 has 3 S (1 at 2.50, 1 at 2.57 and 1 at 2.72 Å) and 2 Cl at 3.22 and 3.25 Å [1 more Cl at 3.72 Å]. Hg7 has 2 S at 2.41 and 2.43 Å (176° apart) and 3 Cl (1 at 3.22, 1 at 3.29 and 1 at 3.30 Å) [1 more Cl at 3.49 Å]. In has 4 Cl at 2.53 to 2.59 Å and 2 S at 2.71 and 2.78 Å [InCl₄S₂ octahedron, angles 85 to 96°]. S1 has 3 Hg (1 at 2.41, 1 at 2.47 and 1 at 2.72 Å). S2 and S6 have 2 Hg at 2.40 to 2.44 Å (100 to 101° apart) and 1 In at 2.71 to 2.78 Å. S3 and S5 have 3 Hg at 2.40 to 2.57 Å. S4 has 3 Hg (2 at 2.39 and 1 at 2.91 Å, the nearest two 97° apart). Cl1 and Cl4 have 1 In at 2.53 to 2.59 Å and 2 Hg at 3.19 to 3.27 Å. Cl2 has 1 In at 2.57 Å. Cl3 has 1 In at 2.56 Å and 1 Hg at 3.22 Å (In–Cl–Hg 124°). Cl5 has 4 Hg at 2.90 to 3.29 Å. The shortest Hg–Hg distance is 3.57 Å and Hg–In 3.96 Å.", "Formation energy: −0.426 eV per atom, from fcc Hg (space group Fm-3m, not its usual form; BEEF-vdW hardly binds mercury, so this is a much expanded insulator, and not the metal), tetragonal In (space group I4/mmm), orthorhombic S₈ (space group Fddd) and Cl₂ molecules.", "Magnetism: no moments survive from a start with parallel spins.", "Band gap (BEEF-vdW): 1.45 eV, direct, at Γ."]}, "run_times": {"this_calculation": ["The learned potential PET-MAD, first guess at the structure, which DFT may not use (38 atoms): 15 s on 4 vCPUs (AMD EPYC).", "VASP, BEEF-vdW single point (38 atoms, 6 k-points, spin-polarised, light settings): 5.3 min on 32 vCPUs (AMD EPYC).", "The learned potential PET-OMat, finite-difference Hessian to precondition DFT's relaxation, 2 runs (38 atoms): 18 to 19 s each on 4 vCPUs (AMD EPYC).", "VASP, BEEF-vdW relaxation, 2 runs (38 atoms): 30 min (6 k-points, 6 steps) and 86 min (24 k-points, 5 steps) on 32 vCPUs.", "VASP, BEEF-vdW single point with band energies (38 atoms, 12 k-points, bands at 83 k-points): 81 min on 32 vCPUs (AMD EPYC).", "Together these used 108 vCPU-hours."]}}